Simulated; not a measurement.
{"formula": "Li4(O2)3", "space_group": "Cc", "property": "phonon spectrum", "method": {"name": "harmonic phonons by finite displacements in r²SCAN", "program": "Our DFT code for the forces and phonopy 4.13 for the dynamical matrices, with our own scripts for the force constants, their interpolation and the sums", "known_error": "In our tests of r²SCAN, 11 of 136 crystals with a measured structure had an imaginary mode, and in 7 crystals whose lowest mode was at 20i to 73i cm⁻¹, VASP's lay within 9 cm⁻¹ of it. Those tests had phonopy's usual interpolation, and not this one, which hasn't been tested against measurement. It's least sure for the softest sound waves, which it can make too stiff or too soft, above all in layers, chains or molecules."}, "notes": ["The force constants are from frozen waves at 6 distinct wavevectors, on a superlattice that is at least 10 Å across. The softest waves were calculated again with more k-points.", "The electrons are smeared by 0.15 eV, which weakens any anomaly that comes from the Fermi surface.", "The zone's boundary is listed only where a wave doubles the cell.", "The k-points can move a metal's low modes far: in our tests a denser mesh raised one by half in one metal, and made a large imaginary one real in another.", "The spectrum is that of this magnetic state, and weak moments that the real metal lacks could hide an instability.", "A negative frequency is an imaginary one.", "Wavevectors q are in the reciprocal axes of the conventional cell. After ≡ comes the shortest equivalent one.", "The remaining notes are on the crystal's structure and ground state.", "r²SCAN can give a metal moments that are too large, or that the real one lacks, and can choose the wrong order."], "caution": "Some of these results are doubtful; see the notes after them.", "structure": {"cell": {"a": 8.339, "b": 10.531, "c": 5.375, "beta": 128.39}, "sites": [["Li", "4a", 0, 0.0279, 0], ["Li", "4a", 0.0409, 0.2617, 0.1737], ["Li", "4a", 0.0847, 0.4704, 0.6419], ["Li", "4a", 0.2998, 0.2453, 0.9212], ["O", "4a", 0.0451, 0.3203, 0.8355], ["O", "4a", 0.0468, 0.1847, 0.8305], ["O", "4a", 0.1916, 0.0753, 0.4739], ["O", "4a", 0.2925, 0.3232, 0.5781], ["O", "4a", 0.2926, 0.4576, 0.5721], ["O", "4a", 0.3916, 0.0773, 0.6802]], "relaxed_in": "r²SCAN", "starting_structure": "a guess, made by putting other elements into another crystal's structure, and relaxing or resizing it with learned potentials"}, "values": {"has_imaginary_modes": true, "most_imaginary_frequency_cm-1": -54, "most_imaginary_at": "q = (1, 0, 0) ≡ (0, 1, 0)", "highest_frequency_cm-1": 1188, "optical_frequencies_at_gamma_cm-1": [88, 109, 131, 136, 142, 148, 165, 167, 170, 178, 179, 192, 194, 197, 207, 215, 226, 235, 239, 244, 255, 260, 269, 274, 278, 285, 289, 293, 300, 311, 312, 324, 332, 337, 347, 354, 357, 359, 389, 402, 421, 437, 448, 451, 451, 453, 461, 464, 476, 481, 522, 855, 877, 893, 953, 1083, 1188], "frequencies_at_zone_boundary_cm-1": {"q = (1, 0, 0) ≡ (0, 1, 0)": [-54, 26, 67, 84, 87, 121, 144, 151, 157, 160, 163, 172, 180, 184, 191, 200, 204, 216, 217, 222, 230, 236, 244, 251, 254, 260, 271, 274, 281, 295, 302, 303, 311, 312, 319, 333, 336, 338, 347, 348, 366, 381, 409, 431, 434, 450, 450, 459, 460, 464, 466, 472, 481, 521, 836, 894, 931, 934, 1096, 1178], "q = (1/2, 1/2, 0)": [51, 74, 88, 96, 101, 119, 131, 135, 146, 155, 163, 175, 179, 183, 198, 208, 211, 214, 222, 228, 235, 236, 247, 252, 261, 262, 267, 269, 275, 283, 289, 297, 305, 314, 317, 324, 328, 351, 357, 361, 374, 376, 406, 423, 432, 444, 448, 453, 459, 465, 475, 478, 481, 502, 853, 879, 910, 960, 1088, 1181], "q = (1, 0, 1/2)": [51, 51, 102, 102, 112, 112, 134, 134, 149, 149, 167, 167, 176, 176, 191, 191, 201, 201, 223, 223, 233, 233, 245, 245, 254, 254, 266, 266, 272, 272, 295, 295, 307, 307, 320, 320, 330, 330, 370, 370, 386, 386, 404, 404, 438, 438, 448, 448, 463, 463, 473, 473, 488, 488, 895, 895, 916, 916, 1129, 1129], "q = (1/2, 1/2, 1/2)": [62, 77, 96, 98, 110, 111, 125, 131, 141, 150, 161, 165, 171, 174, 183, 191, 194, 199, 203, 211, 225, 230, 239, 243, 246, 253, 266, 267, 276, 282, 290, 294, 319, 321, 326, 333, 337, 348, 355, 378, 386, 400, 407, 420, 437, 437, 444, 450, 452, 460, 466, 470, 489, 491, 886, 889, 896, 937, 1127, 1134], "q = (0, 0, 1/2)": [68, 68, 90, 90, 119, 119, 129, 129, 148, 148, 169, 169, 187, 187, 191, 191, 213, 213, 228, 228, 231, 231, 239, 239, 254, 254, 272, 272, 281, 281, 287, 287, 297, 297, 308, 308, 332, 332, 367, 367, 376, 376, 405, 405, 443, 443, 450, 450, 468, 468, 473, 473, 487, 487, 891, 891, 920, 920, 1130, 1130]}, "dispersion_cm-1": {"(ζ, 0, 0)": {"ζ = 0": [0, 0, 0, 88, 109, 131, 136, 142, 148, 165, 167, 170, 178, 179, 192, 194, 197, 207, 215, 226, 235, 239, 244, 255, 260, 269, 274, 278, 285, 289, 293, 300, 311, 312, 324, 333, 337, 347, 354, 357, 359, 389, 402, 421, 437, 448, 451, 451, 453, 461, 464, 476, 481, 522, 855, 877, 893, 953, 1083, 1188], "ζ = 1/2*": [-13, 76, 88, 94, 113, 122, 130, 142, 142, 162, 163, 177, 184, 185, 197, 198, 209, 217, 222, 222, 230, 244, 245, 252, 259, 262, 265, 274, 275, 287, 291, 295, 302, 312, 313, 324, 333, 352, 357, 361, 374, 376, 407, 421, 434, 445, 446, 453, 460, 466, 474, 478, 482, 503, 852, 876, 916, 958, 1088, 1181], "ζ = 1": [-54, 26, 67, 84, 87, 121, 144, 151, 157, 160, 163, 172, 180, 184, 191, 200, 204, 216, 217, 222, 230, 236, 244, 251, 254, 260, 271, 274, 281, 295, 302, 303, 311, 312, 319, 333, 336, 338, 347, 348, 366, 381, 409, 431, 434, 450, 450, 459, 460, 464, 466, 472, 481, 521, 836, 894, 931, 934, 1096, 1178]}, "(0, ζ, 0)": {"ζ = 0": [0, 0, 0, 88, 109, 131, 136, 142, 148, 165, 167, 170, 178, 179, 192, 194, 197, 207, 215, 226, 235, 239, 244, 255, 260, 269, 274, 278, 285, 289, 293, 300, 311, 312, 324, 333, 337, 347, 354, 357, 359, 389, 402, 421, 437, 448, 451, 451, 453, 461, 464, 476, 481, 522, 855, 877, 893, 953, 1083, 1188], "ζ = 1/2*": [-4, 47, 64, 93, 101, 116, 121, 129, 149, 157, 165, 174, 179, 181, 193, 205, 207, 214, 218, 229, 235, 238, 243, 254, 258, 264, 273, 273, 280, 293, 296, 301, 310, 314, 318, 334, 342, 344, 347, 351, 363, 386, 405, 425, 436, 448, 450, 455, 456, 463, 464, 476, 480, 521, 846, 894, 897, 950, 1089, 1184], "ζ = 1": [-54, 26, 67, 84, 87, 121, 144, 151, 157, 160, 163, 172, 180, 184, 191, 200, 204, 216, 217, 222, 230, 236, 244, 251, 254, 260, 271, 274, 281, 295, 302, 303, 311, 312, 319, 333, 336, 338, 347, 348, 366, 381, 409, 431, 434, 450, 450, 459, 460, 464, 466, 472, 481, 521, 836, 894, 931, 934, 1096, 1178]}, "(0, 0, ζ)": {"ζ = 0": [0, 0, 0, 88, 109, 131, 136, 142, 148, 165, 167, 170, 178, 179, 192, 194, 197, 207, 215, 226, 235, 239, 244, 255, 260, 269, 274, 278, 285, 289, 293, 300, 311, 312, 324, 333, 337, 347, 354, 357, 359, 389, 402, 421, 437, 448, 451, 451, 453, 461, 464, 476, 481, 522, 855, 877, 893, 953, 1083, 1188], "ζ = 1/4*": [44, 56, 81, 109, 112, 130, 131, 136, 151, 157, 161, 168, 174, 178, 190, 195, 203, 207, 220, 224, 229, 233, 243, 250, 258, 265, 267, 276, 278, 286, 290, 296, 300, 309, 311, 314, 338, 341, 356, 369, 380, 391, 412, 413, 435, 443, 446, 452, 462, 464, 470, 473, 478, 504, 870, 884, 900, 946, 1096, 1171], "ζ = 1/2": [68, 68, 90, 90, 119, 119, 129, 129, 148, 148, 169, 169, 187, 187, 191, 191, 213, 213, 228, 228, 231, 231, 239, 239, 254, 254, 272, 272, 281, 281, 287, 287, 297, 297, 308, 308, 332, 332, 367, 367, 376, 376, 405, 405, 443, 443, 450, 450, 468, 468, 473, 473, 487, 487, 891, 891, 920, 920, 1130, 1130]}}, "density_of_states": {"bin_width_cm-1": 100, "percent_of_modes": [6, 21, 26, 17, 19, 1, 0, 0, 4, 3, 1, 2], "percent_imaginary": 0.4}, "mean_frequency_cm-1": null, "zero_point_energy_meV_per_atom": null, "vibrational_entropy_J_per_K_mol_atoms": null, "isochoric_heat_capacity_J_per_K_mol_atoms": null}, "ground_state": {"method": "r²SCAN", "program": "our DFT code", "energy_above_hull_meV_per_atom": 90, "magnetic_order": "ferromagnetic"}, "notes_on_the_results": {"notes": ["For the interpolation, each force constant is shared among its pair's periodic images, with weights that fall as the seventh power of their distance, and the shares are then adjusted to meet Born and Huang's conditions of rotational invariance and zero stress. That leaves the modes at the superlattice's own wavevectors as they were calculated.", "There are imaginary modes at 1 of the 6 wavevectors that were calculated. The lowest calculated mode is 54i cm⁻¹ at the zone-boundary point q = (1, 0, 0) ≡ (0, 1, 0). It has 71% of its kinetic energy on O and 29% on Li, and moves the atoms mostly along b. Li moves furthest. So in r²SCAN the crystal would distort at 0 K, but that functional can invent such a mode in a magnetic metal. In our test it gave a stable ferromagnet (hcp Co) a mode of about 250i cm⁻¹ in two codes, where PBEsol has a real one at 266 cm⁻¹.", "The sums over the modes don't count as values, since they need every mode to be real. With every imaginary mode, which is 0.4% of all, taken as a real one of the same size, the sums over the zone give a mean frequency of 349 cm⁻¹, a zero-point energy of 64.8 meV per atom, and at 298 K an entropy of 20.6 and a heat capacity of 19.5 J/(K·mol of atoms). The lowest gap in the spectrum runs from 522 to 836 cm⁻¹.", "It's calculated as a metal, without LO–TO splitting, so if the real crystal has a gap, the top of each band of modes may be too low.", "The forces are those of its calculated ferromagnetic order at 0 K.", "The dispersion's lines are in the reciprocal axes of the conventional cell, and run from Γ up to the wave that doubles the primitive cell. A point with * is interpolated, which is least sure for the lowest branches, and can make a real mode imaginary, or an imaginary one real.", "The remaining notes are on the crystal's structure and ground state.", "The crystal's relaxation began in space group I-43d with 20 atoms in the primitive cell, and didn't keep that symmetry.", "The crystal's O₂ or O₃ groups have unpaired electrons, which r²SCAN spreads into a band. The superoxides of K, Rb and Cs are really insulators (Kováčik et al., 2012, arXiv:1206.1423), and this crystal may well be one too."]}, "run_times": {"this_property": ["Our DFT code, r²SCAN single point, 482 runs (spin-polarised): from 28 s (20 atoms, 256 k-points) to 5.2 min (40 atoms, 300 k-points) on 16 vCPUs (AMD EPYC), summing to 16 h.", "phonopy, phonon spectrum and thermal properties from given force constants (20 atoms): 4 s on 4 vCPUs (Intel Xeon).", "phonopy, phonon spectrum and thermal properties from given force constants (20 atoms): 8 s on 1 vCPU (Intel Xeon).", "phonopy, phonon density of states from given force constants (20 atoms): 3 s on 1 vCPU (Intel Xeon).", "phonopy, phonon dispersion from given force constants (20 atoms): 1 s on 1 vCPU (Intel Xeon).", "Together these used 250 vCPU-hours."]}}